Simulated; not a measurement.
{"formula": "HgS", "space_group": "Fddd", "property": "band gap under pressure", "method": {"name": "r²SCAN+rVV10, from cells of slightly less and more volume with the shape and atoms relaxed, at 0 K", "program": "dft", "known_error": "In our tests of r²SCAN on nine mostly stiff crystals without moments, the gap's dE/d ln V was on average 1.0 eV from the measured one and its dE/dP 7 meV per GPa, though a soft crystal's error per GPa can be many times that."}, "notes": ["Its molecules, chains or layers are only weakly bound to one another, so the modulus, and any slope per GPa, is rough.", "The slopes leave out spin–orbit coupling, which can change them.", "The remaining notes are on the crystal's structure and ground state.", "Without spin–orbit coupling, a narrow gap in r²SCAN+rVV10 of a compound of Sb, Te, Hg or Tl can be too wide as well as too narrow."], "caution": "Some of these results are doubtful; see the notes after them.", "structure": {"origin_choice": 2, "cell": {"a": 7.833, "b": 11.19, "c": 12.353}, "sites": [["Hg", "16f", 0.125, 0.3351, 0.125], ["S", "16g", 0.125, 0.125, 0.2716]], "relaxed_in": "r²SCAN+rVV10", "starting_structure": "a calculated one from the Alexandria database"}, "values": {"gap_slope_with_pressure_meV_per_GPa": null, "gap_slope_with_log_volume_eV": null, "least_direct_gap_slope_with_log_volume_eV": null, "hydrostatic_bulk_modulus_GPa": 15.1}, "measured": ["Measured on HgS (cinnabar, P3121): bulk modulus 19.4 GPa (powder, compressibility data).", "Measured on HgS (cinnabar): bulk modulus 19.4 GPa (isothermal, powder XRD).", "Measured on HgS (α (cinnabar), P3121): bulk modulus 19.4 GPa (298 K)."], "ground_state": {"method": "r²SCAN+rVV10", "program": "dft", "energy_above_hull_meV_per_atom": 206, "band_gap_eV": 0.66, "band_gap_with_spin_orbit_eV": 0.66, "magnetic_order": "none"}, "notes_on_the_results": {"notes": ["With 2% less and more volume (steps of 0.02 in ln V), and the shape and atoms relaxed, the pressure changes by +0.32 and −0.29 GPa, which is a bulk modulus of 15.1 GPa. Each 1% of volume changes a by −0.82%, b by 1.19% and c by 0.63%.", "The r²SCAN+rVV10 gap changes by −155 meV when squeezed and by +205 meV when stretched. Those make no single slope. The squeezed side alone gives a dE/d ln V of 7.75 eV and the stretched side 10.25, and neither counts as a result.", "The least direct gap changes by −155 meV when squeezed and by +205 meV when stretched. Those make no single slope. The squeezed side alone gives a dE/d ln V of 7.75 eV and the stretched side 10.25, and neither counts as a result.", "A small strain leads to a lower energy, so the structure may be unstable, and these results are for it with its symmetry kept.", "The remaining notes are on the crystal's structure and ground state.", "The crystal lies 206 meV per atom above another structure of this formula, a measured one (COD 9012082) in space group P3_221."]}, "run_times": {"this_property": ["r²SCAN+rVV10 relaxation in a fixed cell, 8 runs (8 atoms, 189 k-points): from 6 s to 16 s (both of those: 4 steps) on 16 vCPUs, summing to 94 s.", "r²SCAN+rVV10 single point with band energies, 3 runs (8 atoms, 105 k-points, bands at 38 k-points): 20 s each on 4 vCPUs (Intel Xeon), summing to 60 s.", "Together these used 29 vCPU-minutes."]}}